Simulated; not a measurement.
{"formula": "BiMgTi(PO4)3", "space_group": "R3c", "property": "band gap under pressure", "method": {"name": "r²SCAN, from cells of slightly less and more volume with the shape and atoms relaxed, at 0 K", "program": "dft", "known_error": "In our tests of r²SCAN on nine mostly stiff crystals without moments, the gap's dE/d ln V was on average 1.0 eV from the measured one and its dE/dP 7 meV per GPa, though a soft crystal's error per GPa can be many times that."}, "notes": ["The slopes leave out spin–orbit coupling, which can change them."], "structure": {"cell": {"a": 8.891, "c": 19.539}, "sites": [["Bi", "6a", 0, 0, -0.0018], ["Mg", "6a", 0, 0, 0.1604], ["Ti", "6a", 0, 0, 0.3161], ["P", "18b", 0.0063, 0.3226, 0.4192], ["O", "18b", 0.0075, 0.1907, 0.3649], ["O", "18b", 0.014, 0.2621, 0.4901], ["O", "18b", 0.1625, 0.4919, 0.7509], ["O", "18b", 0.1661, 0.0033, 0.7387]], "relaxed_in": "r²SCAN", "starting_structure": "a calculated one from the Materials Project"}, "values": {"gap_slope_with_pressure_meV_per_GPa": 38.7, "gap_slope_with_log_volume_eV": -3.93, "least_direct_gap_slope_with_log_volume_eV": -3.93, "hydrostatic_bulk_modulus_GPa": 101}, "ground_state": {"method": "r²SCAN", "program": "dft", "energy_above_hull_meV_per_atom": 102, "band_gap_eV": 2.13, "band_gap_with_spin_orbit_eV": 2.13, "magnetic_order": "none"}, "notes_on_the_results": {"notes": ["With 2% less and more volume (steps of 0.02 in ln V), and the shape and atoms relaxed, the pressure changes by +2.15 and −1.91 GPa, which is a bulk modulus of 101 GPa. Each 1% of volume changes a by 0.21% and c by 0.58%.", "The r²SCAN gap changes by +80 meV when squeezed and by −77 meV when stretched, so dE/d ln V is −3.93 eV and dE/dP is 38.7 meV per GPa.", "The gap stays direct, so the least direct gap has nearly the same slope.", "The remaining notes are on the crystal's structure and ground state.", "Without spin–orbit coupling, a wide gap in r²SCAN of an oxide of Bi is typically within about 10% of the measured edge of absorption."]}, "run_times": {"this_property": ["r²SCAN relaxation in a fixed cell, 5 runs (36 atoms, 108 k-points): from 36 s (2 steps) to 68 s (7 steps) on 16 vCPUs (Intel Xeon), summing to 4.7 min.", "r²SCAN single point with band energies, 3 runs (36 atoms, 3×3×3 k-mesh, bands at 24 k-points): 18 to 28 s each on 16 vCPUs (Intel Xeon), summing to 69 s.", "Together these used 93 vCPU-minutes."]}}